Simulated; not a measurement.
{"formula": "YbAgSi", "space_group": "P-62m", "property": "a calculation that gave no result", "of": {"calculation": "small strains"}, "method": {"name": "small strains, for the crystal as relaxed in r²SCAN", "program": "The DFT code for the ground state"}, "notes": ["The remaining notes are on the crystal's structure and ground state.", "A real form can lie above another if it is made at high pressure or temperature. DFT can also misrank two forms, as r²SCAN puts rutile above anatase, and hcp Co above bcc.", "r²SCAN binds trivalent Yb too weakly, by about 0.6 eV for each Yb atom beyond its usual error, and divalent YbCl₂ by 0.4, in our tests against measurement. It also puts Yb's filled 4f levels too high, which narrows the gap of a compound of divalent Yb or closes it."], "caution": "The crystal's structure or ground state is in some doubt; see the notes after the results.", "structure": {"cell": {"a": 6.981, "c": 4.219}, "sites": [["Yb", "3f", 0.4232, 0, 0], ["Ag", "3g", 0.7538, 0, 0.5], ["Si", "1a", 0, 0, 0], ["Si", "2d", "1/3", "2/3", 0.5]], "relaxed_in": "r²SCAN", "starting_structure": "a measured one from the Crystallography Open Database"}, "ground_state": {"method": "r²SCAN", "program": "dft", "energy_above_hull_meV_per_atom": 19, "magnetic_order": "ferromagnetic", "kind_of_order_is_decided_in_this_method": false}, "notes_on_the_results": {"notes": ["A strained cell's electrons did not reach self-consistency.", "The remaining notes are on the crystal's structure and ground state.", "Another structure of this formula, one built by analogy with a form of YbAgSn, in space group P-6m2, lies 16 meV per atom below the crystal.", "The magnetic order is undecided, since the lowest states are too close to rank with confidence. DFT often gives a metal weak moments that the real one lacks, so this one's may not be real.", "Spin–orbit coupling takes the ground state's density of states at the Fermi level from 1.74 to 2.17 per eV per atom. So large a change may come from a sharp peak, and is then unreliable.", "Spin–orbit coupling takes the ground state's largest spin moment from 0.40 to 0.25 μB."]}, "run_times": {"this_calculation": ["r²SCAN relaxation in a fixed cell for the elastic constants, 3 runs (9 atoms, 1,600 k-points, spin-polarised): from 3.9 min to 7.4 min (both of those: 3 steps) on 16 vCPUs (AMD EPYC), summing to 16 min.", "r²SCAN relaxation in a fixed cell for the elastic constants, with its SCF unconverged, 4 runs (9 atoms, 1,600 k-points, spin-polarised): 16 to 63 min each on 16 vCPUs (AMD EPYC), summing to 2.1 h.", "Together these used 38 vCPU-hours."]}}